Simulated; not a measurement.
{"formula": "Sr6ZrO8", "space_group": "Fm-3m", "property": "point defect", "of": {"defect": "interstitial H"}, "method": {"name": "r²SCAN supercell at one k-point, searched from several starting structures in PBEsol, corrected for its size, and set against HSE06's band edges", "program": "VASP 6.6.1, with our DFT code for the band edges and the permittivity, and pydefect 0.10.1 for the correction", "known_error": "Hydrogen's levels were 0.07 eV from measured ones on average in eight semiconductors, though in wide gaps it came out deep where a shallow state is also seen; formation energies were 0.5 eV off for Schottky and Frenkel pairs, nearly all in halides, and a like calculation of neutral oxygen vacancies was 0.8 eV off."}, "notes": ["Charges from +1 to −1 were calculated, in a supercell of 60 atoms whose images lie 10.1 Å apart. There, at one mean-value k-point, away from Γ, VASP relaxed twelve defect structures with PBEsol, and then, with r²SCAN, the best at each charge that the defect held. A relaxation stops, often at its first step in the second functional, once it is predicted to gain under 4 meV more in the first or 8 meV in the second, and that gain is counted. One that runs out of steps may have up to 50 meV left. The size correction (after Kumagai and Oba) uses a static permittivity of 13.7.", "Only its likeliest places were calculated, so a lower one may have been missed. Only the nearest neighbours are listed, so longer bonds may be left out. HSE06 often makes so wide a gap too narrow, by a few tenths of an eV or, in the widest, by over 2 eV, so levels may lie further from one edge or both than is given, and one just inside the true gap may be missed. The edges' error also passes into the formation energies of charged states, and of those with a shallow or localised carrier.", "The remaining notes are on the crystal's structure and ground state.", "The gap in r²SCAN is typically 20 to 30% too narrow, by our tests."], "values": {"host_band_gap_eV": 5.3, "stable_charges": [1, -1], "transition_levels": [{"charges": "+1/-1", "above_valence_band_eV": 3.7, "below_conduction_band_eV": 1.6}], "formation_energy_with_fermi_level_at_valence_band_top_eV": {"+1": -2.04, "-1": 5.36}, "formation_energy_with_fermi_level_in_mid_gap_eV": 0.61, "growth_for_these_energies": {"favours_the_defect": "most", "chemical_potentials_from_elements_at_0_K_eV": {"H": -0.71}, "in_equilibrium_with": ["H₂ gas at 1000 K and 1 bar"]}}, "structure": {"cell": {"a": 10.145}, "sites": [["Sr", "24d", 0, 0.25, 0.25], ["Zr", "4a", 0, 0, 0], ["O", "8c", 0.25, 0.25, 0.25], ["O", "24e", 0.211, 0, 0]], "relaxed_in": "r²SCAN", "starting_structure": "a calculated one from the Alexandria database"}, "ground_state": {"method": "r²SCAN", "program": "our DFT code", "energy_above_hull_meV_per_atom": 19, "magnetic_order": "none"}, "notes_on_the_results": {"notes": ["Aligned by the mean electrostatic potential, HSE06's valence-band top lies 0.74 eV below r²SCAN's, and its conduction-band bottom 0.24 eV above r²SCAN's, whose gap is 4.32 eV with the supercell's settings. Unless it is said below, a deep level stays put while those edges move, so its depth changes by that edge's shift.", "The level (+1/−1) takes more than one electron at once (negative U), and there the charge 0 lies 0.39 eV higher with its electron self-trapped (and its self-interaction taken out).", "At a charge of +1, it has 1 O at 0.96 Å. At a charge of −1, it has 3 Sr at 2.34 Å and 3 O at 2.59 Å.", "The following capture's numbers are only for information, and aren't settled, since one of its two states is never stable. At a charge of 0 the defect can capture a hole from the valence-band top, which frees 4.08 eV. The atoms then move, by 3.3 amu^½ Å in mass-weighted distance, and give 2.94 eV to phonons, so the emission peaks at 1.15 eV. Of that relaxation, 0.41 eV is the correction for the cell's size, mostly for the ions' polarisation beyond it. The motion and its forces are only those within the cell. By the forces that set off that motion, the phonons' mean energy is 133 meV, and so the Huang–Rhys factor is 22. That makes the band 1.47 eV wide at half its height in the cold, and 1.48 eV at 300 K. The two states' parabolas cross 0.11 eV up, which is the classical barrier to capture without light. Any error in HSE06's gap passes into these energies. This capture is at the level (+1/0), 4.08 eV above the valence-band top and 1.22 eV below the conduction-band bottom. That isn't among the levels above, since the state at a charge of 0 misses being stable by 0.39 eV where it comes nearest. In that state the electron traps itself. 45% of its orbital is on one O, with 27% on one H nearby. The O's bond to H, of 0.96 Å, lengthens by 0.47 Å, its 4 bonds to Sr, of 2.63 Å, shorten by between 0.02 and 0.04 Å, and its bond to Zr, of 2.98 Å, shortens by 0.77 Å. The O moves 0.65 Å relative to those neighbours.", "With the Fermi level at the valence-band top, the formation energy is 2.05 eV at a charge of 0. By these runs that charge is never stable.", "H₂ is taken as no richer than at 1000 K and 1 bar, and all else is at 0 K. Steam and hydrogen's other gaseous compounds are counted only as solids at 0 K, so in a crystal that hydrogen reduces easily the true formation energy is higher. With the Fermi level less than 2.04 eV above the valence-band top its energy is below zero, so it would form until it had pushed the Fermi level back."]}, "run_times": {"this_property": ["Our DFT code, r²SCAN single point (15 atoms, 4×4×4 k-mesh): 7 s on 4 vCPUs (Intel Xeon 6975P-C).", "Our DFT code, HSE06 single point with band energies (15 atoms, 3×3×3 k-mesh, bands at 1 k-point): 19 s on 16 vCPUs (AMD EPYC).", "Our DFT code, r²SCAN single point with band energies (15 atoms, 4×4×4 k-mesh, bands at 4 k-points): 6 s on 4 vCPUs (Intel Xeon).", "Our DFT code, r²SCAN DFPT Γ-point phonons, permittivity and Born charges with their ground state (15 atoms, 4×4×4 k-mesh, further k-points of its own for the field's response): 73 s on 4 vCPUs (AMD EPYC 9R45).", "pydefect, finite-size charge corrections, 16 runs: 2 to 3 s each on 4 vCPUs, summing to 33 s.", "Its runs, timed or not, include those on the perfect crystal, and any on an element, but not those behind its hull of competing phases."]}}